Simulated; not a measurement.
{"material": "amorphous SiO₂/largely crystalline HfO₂ with an oxide layer of 75% Ti and 25% Bi", "family": "dipole layers between amorphous silica and largely crystalline hafnia", "design": {"dopant": "Ti", "codopant": "Bi", "share": 25}, "added_cations_1e14_per_cm2": {"Bi": 1.81, "Ti": 5.44}, "method": "Learned potentials made this structure. NEP89 quenched the two films, and PET-MAD relaxed them, and then, with every mass set to 25 u, melted the middle of the stack at 5000 K, held it at 3200 K for 4.5 ps, cooled it to 1400 K in 9 ps and then to 100 K, and relaxed it. r²SCAN at 500 eV (PAW, Γ point, dipole correction) then relaxed it for up to 12 steps, towards 0.12 eV/Å. Atoms tagged 0 stayed where the potentials put them, and those tagged 2 moved as one body. The undoped stacks' and crystalline oxides' values were calculated beforehand in the DFT code, with the same PAW files. A threshold shift is the vacuum step of a blank, which is the same stack with a layer of HfO₂, less this stack's.", "check_against_measurements": "This method missed its check: for six elements, differences between mean shifts were 0.32 V off, where 0.25 was allowed and predicting no change gives 0.44. That supports a large change's direction, and not its size. The other quantities are unchecked. No measured shift was compared for Bi. Measured with Ti alone, in other stacks: about +0.25 V for 1 nm of its oxide (Maeng et al., Applied Physics Letters 96, 082905, 2010).", "limits": "There is no silicon channel, gate metal or fixed charge, and the layer was put at the interface by hand. The potentials have no explicit long-range electrostatics. PET-MAD's energies favour large dipoles more than r²SCAN's do, so it probably exaggerates differences between layers. The slab's free faces can set its gap. The melt's height is fixed by an assumed volume for each oxide, which the added thickness mostly repeats.", "note": "This is one small glass. Its step scatters from glass to glass by 0.6 to 1.2 V, depending on the layer, so only the mean of many is a prediction. A state's shares are as the DFT code divides it among the atoms, and another division would give other shares.", "zero_of_the_shifts": "The blank only adds HfO₂ to HfO₂, which should shift nothing, yet its vacuum step lies 0.26 ± 0.05 V from that of the stack with no layer, for an unknown cause. So the zero of these shifts is unsure by about that much, and those from the blank were mostly more negative than the measured ones.", "threshold_shift_of_all_cells_V": {"mean": -0.28, "standard_error": 0.057, "cells": 126, "mean_from_the_stack_with_no_layer": -0.018}, "r2SCAN": {"vacuum_step_hafnia_less_silica_eV": -0.957, "slab_gap_eV": 2.792, "highest_filled_state_shares": {"Si": 0.0, "O": 0.95, "Hf": 0.03, "Ti": 0.02, "Bi": 0.0}, "lowest_empty_state_shares": {"Si": 0.01, "O": 0.23, "Hf": 0.01, "Ti": 0.69, "Bi": 0.06}, "threshold_shift_V": -1.126, "largest_force_left_eV_per_angstrom": 0.114, "dopants": {"Bi": {"effective_coordination_number": 3.68, "oxygen_bond_angstrom": 2.196, "share_of_its_oxygens_on_Si": 0.43, "share_of_its_oxygens_on_Hf": 0.43}, "Ti": {"effective_coordination_number": 4.46, "oxygen_bond_angstrom": 1.886, "share_of_its_oxygens_on_Si": 0.4, "share_of_its_oxygens_on_Hf": 0.52}}, "Si_O_Si_bridges": 41, "oxygens_on_one_Si": 14, "O_O_bonds": 0}, "structure_from_the_learned_potentials": {"cell_angstrom": [10.5, 10.5, 29.0], "elements": "Si Si Si O O Si O Si O O O O O Si O Si O Si O O O Si O O Si O O O O O Si Si Si O Si Si O Si O O O O Si O Si O O O O O Si Si O O O Si Si O O O Si O O Si O O O O O O O O Hf O O O Hf O O O O O O O O O O O Hf Hf O O O O Hf O Hf Hf Hf Hf Hf O O O O Hf O Hf O Hf Hf O O O O Hf O O Hf O Hf Hf Hf O O Hf Hf O Hf Hf O O O O Hf O O O O O O O O O Ti Ti O O O O O O O Ti O Ti Ti O O O O O O Ti Bi O Bi", "tags": "10000010011110101010001000001111110011000001101000111111111011110110100012221221221222211111122111212121121212221121112221122111221221211122122111111111111111111111111", "positions_angstrom": [[4.11, 6.309, 12.025], [4.351, 6.326, 8.862], [2.448, 8.462, 8.014], [2.838, 4.144, 6.174], [7.627, 9.33, 5.316], [5.653, 1.527, 7.763], [5.42, 0.463, 8.967], [7.677, 0.293, 6.01], [6.146, 0.677, 6.444], [7.421, 7.606, 13.457], [8.353, 5.342, 12.452], [3.803, 6.159, 10.417], [3.567, 7.767, 12.448], [7.079, 5.138, 6.116], [3.957, 0.296, 15.604], [1.261, 4.443, 6.423], [1.567, 3.318, 10.254], [0.442, 7.311, 6.364], [4.055, 9.898, 11.084], [1.574, 8.473, 6.63], [0.241, 3.421, 5.622], [9.214, 2.897, 5.939], [7.828, 2.742, 12.0], [8.537, 1.519, 5.279], [8.112, 7.9, 5.946], [5.745, 7.101, 8.704], [7.882, 7.853, 7.567], [10.353, 6.924, 7.815], [9.603, 3.584, 10.163], [2.025, 1.442, 12.018], [9.905, 7.034, 9.369], [0.627, 9.5, 10.159], [7.024, 6.103, 12.972], [0.316, 5.874, 10.103], [7.291, 6.694, 8.556], [4.309, 4.074, 6.852], [8.776, 1.2, 9.846], [5.217, 9.716, 15.256], [3.362, 9.729, 8.362], [4.557, 2.524, 7.164], [8.149, 4.062, 5.554], [8.451, 0.153, 7.428], [8.473, 1.536, 8.296], [9.778, 8.596, 9.907], [4.013, 0.072, 9.597], [7.405, 5.312, 7.708], [1.601, 8.44, 9.399], [3.285, 7.091, 7.928], [7.002, 2.208, 8.366], [9.685, 7.836, 5.512], [3.885, 9.325, 12.61], [9.025, 2.302, 11.011], [8.355, 6.585, 9.746], [3.481, 2.87, 18.158], [0.771, 9.494, 11.762], [1.89, 1.75, 10.444], [2.482, 10.439, 15.074], [0.926, 0.557, 9.728], [3.48, 5.359, 13.227], [4.376, 4.826, 8.286], [2.977, 5.21, 14.812], [5.725, 6.202, 12.017], [1.312, 1.112, 14.886], [0.461, 4.307, 9.597], [0.984, 4.418, 8.043], [3.296, 1.511, 9.718], [2.624, 9.945, 13.503], [9.368, 2.627, 7.536], [9.858, 6.529, 14.521], [7.318, 6.586, 5.381], [1.026, 5.926, 5.786], [5.529, 4.662, 5.926], [1.563, 10.028, 19.616], [3.919, 6.489, 21.898], [6.406, 1.243, 23.657], [3.919, 9.989, 21.9], [6.695, 3.04, 19.33], [6.448, 6.49, 21.7], [1.201, 6.485, 21.721], [5.273, 4.721, 19.995], [6.405, 4.741, 23.655], [3.606, 1.235, 23.718], [5.3, 1.319, 20.016], [8.846, 8.237, 23.721], [1.16, 4.736, 23.677], [6.406, 8.246, 23.65], [9.175, 2.982, 21.906], [8.216, 10.03, 18.143], [6.763, 10.037, 19.626], [4.117, 8.345, 18.322], [8.203, 6.477, 18.048], [0.112, 4.688, 19.952], [5.39, 9.991, 18.206], [6.448, 9.996, 21.696], [2.458, 6.486, 23.301], [6.6, 10.489, 15.577], [1.58, 6.515, 19.593], [9.353, 4.793, 18.4], [10.293, 1.234, 22.201], [9.421, 1.224, 18.482], [7.699, 9.987, 23.285], [2.607, 8.287, 19.807], [1.202, 9.987, 21.72], [0.206, 10.03, 18.066], [7.87, 4.688, 19.841], [2.457, 2.985, 23.3], [1.95, 6.414, 15.25], [10.29, 4.734, 22.203], [7.856, 1.347, 19.829], [7.698, 6.487, 23.288], [2.457, 9.986, 23.301], [9.175, 9.985, 21.904], [0.073, 8.269, 20.068], [0.583, 2.659, 17.867], [6.45, 2.985, 21.698], [1.712, 2.926, 19.583], [2.622, 4.73, 19.711], [7.793, 8.209, 19.852], [7.698, 2.984, 23.287], [3.606, 8.236, 23.717], [5.037, 4.739, 22.181], [4.135, 4.857, 18.205], [6.731, 6.426, 19.626], [1.203, 2.981, 21.719], [3.921, 2.988, 21.902], [9.308, 8.276, 18.477], [0.47, 2.975, 15.727], [5.269, 8.243, 20.071], [5.036, 8.24, 22.179], [5.038, 1.239, 22.181], [8.413, 2.987, 17.95], [1.162, 8.238, 23.678], [8.844, 4.734, 23.719], [6.675, 5.021, 14.158], [10.291, 8.237, 22.203], [6.105, 4.424, 17.639], [2.724, 1.221, 19.91], [2.955, 6.558, 18.044], [1.162, 1.238, 23.678], [8.848, 1.233, 23.719], [0.165, 1.256, 20.073], [9.176, 6.486, 21.908], [3.605, 4.738, 23.716], [2.994, 10.148, 18.107], [0.307, 6.531, 16.003], [8.093, 3.683, 13.565], [9.369, 1.121, 16.287], [9.726, 3.316, 14.224], [6.022, 1.862, 17.622], [4.897, 8.364, 16.084], [9.706, 8.276, 16.377], [0.226, 6.634, 18.074], [10.028, 9.727, 14.075], [0.71, 0.48, 12.879], [5.42, 6.74, 18.111], [4.215, 1.091, 18.485], [7.276, 1.524, 16.265], [7.229, 2.657, 14.947], [4.215, 5.225, 15.909], [10.243, 4.778, 16.464], [5.134, 9.554, 13.607], [2.12, 3.847, 15.091], [9.986, 1.475, 12.054], [10.345, 9.903, 15.919], [9.467, 7.8, 12.961], [1.631, 9.34, 15.889], [6.246, 6.092, 16.153]]}, "structure_after_r2SCAN": {"cell_angstrom": [10.5, 10.5, 29.0], "elements": "Si Si Si O O Si O Si O O O O O Si O Si O Si O O O Si O O Si O O O O O Si Si Si O Si Si O Si O O O O Si O Si O O O O O Si Si O O O Si Si O O O Si O O Si O O O O O O O O Hf O O O Hf O O O O O O O O O O O Hf Hf O O O O Hf O Hf Hf Hf Hf Hf O O O O Hf O Hf O Hf Hf O O O O Hf O O Hf O Hf Hf Hf O O Hf Hf O Hf Hf O O O O Hf O O O O O O O O O Ti Ti O O O O O O O Ti O Ti Ti O O O O O O Ti Bi O Bi", "tags": "10000010011110101010001000001111110011000001101000111111111011110110100012221221221222211111122111212121121212221121112221122111221221211122122111111111111111111111111", "positions_angstrom": [[4.256, 6.402, 11.985], [4.351, 6.326, 8.862], [2.448, 8.462, 8.014], [2.838, 4.144, 6.174], [7.627, 9.33, 5.316], [5.653, 1.527, 7.763], [5.453, 0.441, 8.941], [7.677, 0.293, 6.01], [6.146, 0.677, 6.444], [7.428, 7.619, 13.663], [8.468, 5.494, 12.408], [3.85, 6.182, 10.417], [3.681, 7.844, 12.416], [7.079, 5.138, 6.116], [4.225, 0.617, 15.335], [1.261, 4.443, 6.423], [1.586, 3.366, 10.24], [0.442, 7.311, 6.364], [4.089, 9.95, 11.013], [1.574, 8.473, 6.63], [0.241, 3.421, 5.622], [9.214, 2.897, 5.939], [7.902, 2.816, 11.955], [8.537, 1.519, 5.279], [8.112, 7.9, 5.946], [5.745, 7.101, 8.704], [7.882, 7.853, 7.567], [10.353, 6.924, 7.815], [9.61, 3.648, 10.088], [2.184, 1.517, 11.929], [9.916, 7.06, 9.373], [0.662, 9.536, 10.152], [7.122, 6.191, 12.943], [0.354, 5.922, 10.098], [7.291, 6.694, 8.556], [4.309, 4.074, 6.852], [8.806, 1.225, 9.842], [5.419, 9.954, 15.069], [3.362, 9.729, 8.362], [4.557, 2.524, 7.164], [8.149, 4.062, 5.554], [8.451, 0.153, 7.428], [8.473, 1.536, 8.296], [9.807, 8.631, 9.91], [4.027, 0.107, 9.542], [7.405, 5.312, 7.708], [1.616, 8.448, 9.408], [3.285, 7.091, 7.928], [7.002, 2.208, 8.366], [9.685, 7.836, 5.512], [3.995, 9.403, 12.534], [9.079, 2.375, 10.957], [8.368, 6.613, 9.736], [3.858, 3.232, 18.017], [0.809, 9.579, 11.757], [1.944, 1.806, 10.366], [2.729, 10.71, 14.926], [0.976, 0.585, 9.692], [3.715, 5.44, 13.191], [4.376, 4.826, 8.286], [3.252, 5.376, 14.776], [5.876, 6.359, 11.925], [1.532, 1.348, 14.736], [0.486, 4.362, 9.591], [0.984, 4.418, 8.043], [3.327, 1.56, 9.597], [2.768, 10.069, 13.411], [9.368, 2.627, 7.536], [10.31, 6.994, 14.194], [7.318, 6.586, 5.381], [1.026, 5.926, 5.786], [5.529, 4.662, 5.926], [1.944, 10.402, 19.437], [4.356, 6.904, 21.722], [6.844, 1.658, 23.481], [4.357, 10.404, 21.723], [7.114, 3.46, 19.178], [6.886, 6.905, 21.524], [1.639, 6.9, 21.545], [5.678, 5.128, 19.837], [6.843, 5.156, 23.478], [4.044, 1.65, 23.541], [5.714, 1.73, 19.847], [9.284, 8.652, 23.544], [1.598, 5.151, 23.501], [6.844, 8.661, 23.474], [9.613, 3.397, 21.729], [8.534, 10.474, 17.879], [7.133, 10.471, 19.434], [4.48, 8.703, 18.113], [8.544, 6.902, 17.884], [0.519, 5.116, 19.791], [5.711, 10.369, 18.059], [6.886, 10.411, 21.52], [2.895, 6.902, 23.124], [6.862, 10.616, 15.345], [1.952, 6.907, 19.418], [9.726, 5.243, 18.273], [10.731, 1.649, 22.024], [9.794, 1.658, 18.348], [8.136, 10.402, 23.109], [3.002, 8.682, 19.618], [1.64, 10.402, 21.543], [0.529, 10.412, 17.906], [8.251, 5.143, 19.691], [2.895, 3.4, 23.124], [2.269, 6.623, 15.19], [10.728, 5.149, 22.027], [8.27, 1.732, 19.693], [8.136, 6.902, 23.111], [2.895, 10.402, 23.125], [9.613, 10.4, 21.727], [0.479, 8.665, 19.876], [0.956, 3.052, 17.712], [6.888, 3.4, 21.521], [2.112, 3.298, 19.422], [3.007, 5.109, 19.575], [8.201, 8.672, 19.676], [8.136, 3.399, 23.11], [4.044, 8.652, 23.54], [5.475, 5.154, 22.005], [4.484, 5.23, 18.098], [7.101, 6.888, 19.459], [1.64, 3.396, 21.542], [4.359, 3.403, 21.725], [9.674, 8.676, 18.303], [0.654, 3.287, 15.6], [5.689, 8.614, 19.875], [5.474, 8.655, 22.003], [5.476, 1.654, 22.004], [8.849, 3.436, 17.888], [1.599, 8.653, 23.501], [9.282, 5.149, 23.542], [6.758, 5.052, 14.073], [10.729, 8.652, 22.026], [6.454, 4.687, 17.499], [3.137, 1.586, 19.767], [3.306, 6.918, 17.895], [1.6, 1.653, 23.501], [9.286, 1.648, 23.543], [0.588, 1.661, 19.896], [9.614, 6.901, 21.732], [4.042, 5.153, 23.539], [3.325, 10.554, 17.906], [0.593, 6.878, 15.787], [8.27, 3.817, 13.464], [9.737, 1.524, 16.153], [9.955, 3.59, 14.045], [6.491, 2.14, 17.476], [5.034, 8.695, 15.99], [9.995, 8.618, 16.215], [0.581, 7.012, 17.884], [10.127, 10.093, 14.032], [0.843, 0.646, 12.816], [5.772, 7.06, 17.935], [4.554, 1.464, 18.361], [7.595, 1.581, 16.139], [7.548, 2.766, 14.868], [4.506, 5.446, 15.845], [10.47, 5.158, 16.243], [5.3, 9.674, 13.444], [2.384, 4.033, 15.046], [10.132, 1.631, 11.963], [10.661, 10.262, 15.843], [9.358, 8.277, 12.933], [1.912, 9.623, 15.792], [6.587, 6.246, 16.005]]}, "run_times": ["melt and quench of 2 cells with the learned potential PET-MAD, 64 runs (167 atoms): 2,158 to 6,281 s each on 4 vCPUs (AMD EPYC, Intel Xeon).", "r²SCAN relaxation, 128 runs (167 atoms): 103 to 1,185 s each on 16 vCPUs (AMD EPYC, Intel Xeon).", "HSE06 single point, 4 runs (167 atoms): 488 to 725 s each on 16 vCPUs (AMD EPYC, Intel Xeon)."]}